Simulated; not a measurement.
{"formula": "Pd5PtSn2", "space_group": "Pbam", "property": "orbital make-up of the electronic states", "method": {"name": "r²SCAN, with Löwdin's projections of the states", "program": "our DFT code", "known_error": "In our tests on 61 crystals, our DFT code and VASP agreed within 0.05 eV on a centre and 1 point on a share nine times in ten, but another choice of orbitals often changes a share by 10 to 60% of itself, and typically moves a centre by 0.1 eV, or by 0.3 for an early metal's d and 0.7 for a metal's p."}, "notes": ["Our DFT code projects the states on free atoms' orbitals, made orthogonal by Löwdin's method, and our own script averages over energy, so counts and shares are approximate.", "A shell's centre is the mean energy of the middle 80% of its filled states, over all its element's atoms, and its marks are the means around their 10% and 90% points. Its count includes its share of the bonds, so a formally empty shell has one too.", "Energies are from the Fermi level, and states are counted down to −12 eV, or −17 for Sn 5s and Sn 5p. A shell may have gaps between its marks, so its centre is a mean and needn't be a level. Weight in a distant band can pull a mark far out, and the centre too.", "Densities of states are of both spins, and are converged to about 5%, except beside narrow peaks and in dips. Those at the Fermi level are averaged over about 0.1 eV, so beside a steep edge they take in its tail.", "The rest of the states lies in shells that aren't named, such as most elements' outer s, or in no orbital, as between the atoms. Most metals' empty p shells aren't projected on, so their neighbours' counts and shares take in part of that weight.", "These states are calculated without spin–orbit coupling, which would split Pt 5d and Sn 5p."], "values": {"filled_shells": {"Pd 4d": {"electrons_per_atom": 9.3, "centre_eV": -2.71, "lower_mark_eV": -4.7, "upper_mark_eV": -0.9}, "Pt 5d": {"electrons_per_atom": 9.1, "centre_eV": -2.96, "lower_mark_eV": -5.0, "upper_mark_eV": -0.9}, "Sn 5s": {"electrons_per_atom": 1.4, "centre_eV": -7.48, "lower_mark_eV": -9.6, "upper_mark_eV": -0.8}, "Sn 5p": {"electrons_per_atom": 2.4, "centre_eV": -4.35, "lower_mark_eV": -6.1, "upper_mark_eV": -1.5}}, "states_at_the_fermi_level_per_eV_per_atom": 0.2, "mean_states_per_eV_per_atom_in_ranges_from_the_fermi_level": {"−1.5 to 0 eV": 1.15, "−0.3 to 0 eV": 0.6, "0 to 0.3 eV": 0.081, "0 to 1.5 eV": 0.31}, "shares_at_the_fermi_level_percent": {"Pd 4d": 71, "Pt 5d": 19, "Sn 5p": 4, "Sn 5s": 2, "the rest": 5}, "states_at_the_fermi_level_per_eV_per_atom_of_its_element": {"Pd 4d": 0.23, "Pt 5d": 0.31, "Sn 5s": 0.015, "Sn 5p": 0.03}}, "structure": {"cell": {"a": 5.667, "b": 11.337, "c": 4.001}, "sites": [["Pd", "2a", 0, 0, 0], ["Pd", "4g", 0.0037, 0.2504, 0], ["Pd", "4h", 0.2466, 0.8741, 0.5], ["Pt", "2c", 0, 0.5, 0], ["Sn", "4h", 0.248, 0.6246, 0.5]], "relaxed_in": "r²SCAN", "starting_structure": "a calculated one from the Alexandria database"}, "ground_state": {"method": "r²SCAN", "program": "our DFT code", "energy_above_hull_meV_per_atom": 0, "magnetic_order": "none"}, "notes_on_the_results": {"notes": ["Within 1.5 eV of the Fermi level the density of states, per eV and atom and averaged over about 0.1 eV, is highest (2.02) at −1.35 eV. It stays above half of that from −2.38 to −0.93 eV, which reaches beyond those 1.5 eV. Within 1.5 eV of the Fermi level it is lowest (0.064) at +0.20 eV."]}, "run_times": {"this_property": ["Our DFT code, r²SCAN single point with density of states (16 atoms, 162 k-points, 1,152-point k-mesh for the density of states): 50 s on 16 vCPUs (AMD EPYC)."]}}